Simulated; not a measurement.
{"formula": "Ca3Al2As4", "space_group": "C2/c", "property": "quasiparticle band gap", "method": {"name": "G₀W₀ from r²SCAN, without phonons or spin–orbit coupling, but for the values that name the coupling", "program": "dft", "known_error": "In our tests on 44 semiconductors without heavy atoms, none an oxide, G₀W₀ from r²SCAN missed the measured band gap by 0.15 eV on average, and was more often too wide."}, "notes": ["For the gap with spin–orbit coupling, each band edge is moved as the coupling moves it in r²SCAN.", "The DFT code gives the quasiparticle levels, and our own scripts extrapolate them in plane waves and k-points and interpolate them onto a denser mesh of k-points."], "values": {"band_gap_eV": 2.21, "gap_type": "direct", "valence_top_at": "Γ", "conduction_bottom_at": "Γ", "least_direct_gap_eV": 2.21, "numerical_error_eV": 0.06, "quasiparticle_weight_at_valence_top": 0.77, "quasiparticle_weight_at_conduction_bottom": 0.78, "gap_between_the_same_states_in_r²SCAN_eV": 1.44, "gap_between_the_same_states_with_bare_exchange_eV": 6.9, "band_gap_with_spin_orbit_eV": 2.18, "least_direct_gap_with_spin_orbit_eV": 2.18}, "structure": {"cell": {"a": 12.982, "b": 10.108, "c": 6.636, "beta": 90.79}, "sites": [["Ca", "4e", 0, 0.0988, 0.25], ["Ca", "8f", 0.1214, 0.372, 0.9758], ["Al", "8f", 0.2038, 0.1241, 0.5891], ["As", "8f", 0.1115, 0.3294, 0.4763], ["As", "8f", 0.1544, 0.088, 0.9381]], "relaxed_in": "r²SCAN", "starting_structure": "a calculated one from the Materials Project"}, "ground_state": {"method": "r²SCAN", "program": "dft", "energy_above_hull_meV_per_atom": 0, "band_gap_eV": 1.44, "magnetic_order": "none"}, "notes_on_the_results": {"notes": ["On 18 k-points, with the screening and the empty bands cut off at 100 eV, G₀W₀'s gap is an unconverged 2.07 eV. Extrapolating the mesh, from 9 and 18 points, changes that by +0.02 eV. Extrapolating the basis, by runs with harder PAW files and cutoffs of up to 260 eV on a coarser mesh, and by a remainder that is fitted to higher cutoffs in small cells, changes it by +0.12 eV. The numerical error is about ±0.06 eV, mostly from the basis."]}, "run_times": {"this_property": ["G₀W₀@r²SCAN quasiparticle energies with their ground state, 3 runs (18 atoms): from 20 s (9 k-points, 1,085 bands, 100 eV screening cutoff) to 44 s (2 k-points, 2,207 bands, 165 eV screening cutoff) on 16 vCPUs (AMD EPYC), summing to 89 s.", "G₀W₀@r²SCAN quasiparticle energies with their ground state, 2 runs (18 atoms, 2 k-points): 20 s (1,085 bands, 100 eV screening cutoff) and 52 s (1,176 bands, 105 eV screening cutoff) on 4 vCPUs (AMD EPYC).", "G₀W₀@r²SCAN quasiparticle energies with their ground state (18 atoms, 2 k-points, 4,257 bands, 260 eV screening cutoff): 3.4 min on 60 vCPUs (Intel Xeon).", "r²SCAN single point with band energies, 2 runs (18 atoms, 24 k-points): 11 s (bands at 6 k-points) and 12 s (bands at 1 k-point) on 4 vCPUs (AMD EPYC).", "r²SCAN+SOC single point with band energies (18 atoms, 24 k-points, with a search for the band edges over many further k-points): 27 s on 16 vCPUs (AMD EPYC).", "Together these used 4.0 vCPU-hours."]}}